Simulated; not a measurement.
{"formula": "C6H5ClN4", "space_group": "P2_1/c", "property": "relaxed structure and formation energy", "method": {"name": "r²SCAN+rVV10", "program": "dft", "known_error": "On molecular and organic crystals with hydrogen in our tests, none with a Hubbard U, it put 14 formation energies 0.1 eV per atom below their measured enthalpies, and made volumes 5% too small, on average. Its competing phases and elements may have used any of our builds. Put on one zero, their energies agreed within 0.13 meV per atom in nine of ten, but about one magnetic run in fifty ended in another state."}, "notes": ["The hull is built from a list of measured and predicted phases of these elements, in the same method. Most of those were relaxed by a learned potential and then loosely by DFT, which in a few left the potential's cell as it was.", "The formation energy leaves out zero-point energy, which matters with so much hydrogen.", "The cohesive energy is relative to free atoms, and not to free molecules.", "An organic compound can lie far above the hull and still keep, since its bonds change only over high barriers.", "The groups are judged by their atoms' distances, and leave out bonds to metals.", "A label such as C1 counts that element's sites, in the structure's order.", "The formation energy is relative to graphite, H₂ molecules, N₂ molecules and Cl₂ molecules.", "Our list of phases has no other structure of this formula, so none was compared.", "In a crystal of molecules, the gap in r²SCAN+rVV10 was typically 35 to 45% narrower than by G₀W₀ in our tests."], "structure": {"cell": {"a": 8.278, "b": 11.975, "c": 6.683, "beta": 90.68}, "sites": [["C", "4e", 0.0438, 0.1543, 0.2909], ["C", "4e", 0.0436, 0.557, 0.2618], ["C", "4e", 0.1669, 0.7358, 0.8011], ["C", "4e", 0.1987, 0.5669, 0.3334], ["C", "4e", 0.2101, 0.1448, 0.3773], ["C", "4e", 0.3957, 0.6858, 0.9057], ["H", "4e", 0.0102, 0.525, 0.754], ["H", "4e", 0.2069, 0.1714, 0.5339], ["H", "4e", 0.2539, 0.0592, 0.3692], ["H", "4e", 0.2927, 0.2004, 0.2991], ["H", "4e", 0.4962, 0.6334, 0.9498], ["N", "4e", 0.0171, 0.7435, 0.7292], ["N", "4e", 0.2542, 0.6444, 0.8382], ["N", "4e", 0.2607, 0.6711, 0.3502], ["N", "4e", 0.4086, 0.7035, 0.417], ["Cl", "4e", 0.3191, 0.0414, 0.9014]], "relaxed_in": "r²SCAN+rVV10", "before_relaxation": {"source": "a measured one from the Crystallography Open Database", "space_group": "P2_1/c", "cell": {"a": 8.377, "b": 12.069, "c": 6.817, "beta": 91.32}, "sites": [["C", "4e", 0.0428, 0.1607, 0.2857], ["C", "4e", 0.0444, 0.5629, 0.2634], ["C", "4e", 0.1682, 0.7315, 0.8052], ["C", "4e", 0.1976, 0.5723, 0.3319], ["C", "4e", 0.2097, 0.1509, 0.3692], ["C", "4e", 0.3953, 0.6834, 0.9071], ["H", "4e", 0.0039, 0.5079, 0.7515], ["H", "4e", 0.2101, 0.1695, 0.5091], ["H", "4e", 0.2478, 0.0748, 0.3526], ["H", "4e", 0.28, 0.202, 0.3003], ["H", "4e", 0.4821, 0.6366, 0.9442], ["N", "4e", 0.0173, 0.7384, 0.7343], ["N", "4e", 0.2545, 0.6407, 0.8412], ["N", "4e", 0.2596, 0.6759, 0.3512], ["N", "4e", 0.408, 0.7073, 0.4179], ["Cl", "4e", 0.3197, 0.0358, 0.8942]]}}, "values": {"formation_energy_eV_per_atom": 0.008, "energy_above_hull_meV_per_atom": 314, "cohesive_energy_eV_per_atom": 4.89, "band_gap_eV": 3.72, "gap_is_direct": true, "least_direct_gap_eV": 3.72, "density_g_per_cm3": 1.69, "volume_Å3_per_atom": 10.35, "magnetic_order": "none", "covalent_groups_of_non_metals_per_formula_unit": {"C6H5ClN4": 1}, "dimensions_of_bonding": 0, "is_polar": false, "nearest_neighbours_Å": {"C–H": 1.08, "C–N": 1.33, "C–Cl": 1.69}, "neighbours": {"C1": "1 N at 1.33 Å and 2 C at 1.41 and 1.49 Å", "C2": "1 H at 1.08 Å and 2 C at 1.37 and 1.41 Å (C–C–C 119°)", "C3": "3 N (2 at 1.33 and 1 at 1.40 Å)", "C4": "1 N at 1.35 Å, 1 C at 1.37 Å (N–C–C 117°) and 1 Cl at 1.69 Å", "C5": "3 H at 1.09 Å and 1 C at 1.49 Å", "C6": "1 H at 1.08 Å and 2 N at 1.33 and 1.34 Å (N–C–N 117°)", "H1, H2, H3, H4 and H5": "1 C at 1.08 to 1.09 Å", "N1 and N2": "2 C at 1.33 to 1.34 Å (103 to 117° apart)", "N3": "2 C at 1.35 and 1.40 Å and 1 N at 1.36 Å", "N4": "1 C at 1.33 Å and 1 N at 1.36 Å (C–N–N 101°)", "Cl": "1 C at 1.69 Å"}, "lowest_mixture_of_other_formulas": [{"formula": "NH4Cl", "space_group": "P-43m", "share_of_atoms": 0.375, "formation_energy_eV_per_atom": -0.706, "structure_is_from": "the Materials Project"}, {"formula": "C", "share_of_atoms": 0.344}, {"formula": "C3H6N6", "space_group": "P2_1/c", "share_of_atoms": 0.156, "formation_energy_eV_per_atom": -0.23}, {"formula": "N2", "space_group": "P4_2/mnm", "share_of_atoms": 0.125, "formation_energy_eV_per_atom": -0.047, "structure_is_from": "the Materials Project"}], "energy_above_that_mixture_meV_per_atom": 314}, "measured": ["The calculation began from the structure of COD 3500121 (Personal communication to COD, 2022).", "Measured: volume 11.13 Å³/atom (100 K, diffraction)."], "notes_on_the_results": {"notes": ["DFT reaches this structure both by itself and after a learned potential has taken the relaxation's first steps. No distortion of lower symmetry was looked for, except any that an order of spins or orbitals brings, so the crystal may be unstable against one.", "The strongest bonds, judged by their lengths, form separate C₆H₅N₄Cl groups, and the shortest contact between those is H–H at 2.44 Å. Between atoms other than H it is C–N at 3.14 Å.", "No moments survive from a start with parallel spins.", "The band gap is direct, at a point near k = (0.51, 0, −0.43). Here k is in the reciprocal axes of the conventional cell."]}, "run_times": {"relaxation_and_ground_state": ["The learned potential PET-MAD, first guess at the structure, which DFT may not use (64 atoms): 47 s on 4 vCPUs (AMD EPYC).", "r²SCAN+rVV10 single point, 2 runs (64 atoms, spin-polarised): 21 s (18 k-points) and 30 s (16 k-points) on 16 vCPUs (Intel Xeon).", "r²SCAN+rVV10 relaxation, 5 runs (64 atoms): from 16 s (12 k-points, 10 steps) to 45 s (16 k-points, 14 steps) on 16 vCPUs, summing to 2.6 min.", "r²SCAN+rVV10 single point with band energies, 3 runs (64 atoms, 18 k-points): from 15 s (bands at 69 k-points) to 67 s (bands at 40 k-points) on 16 vCPUs, summing to 1.7 min.", "Together these used 86 vCPU-minutes."]}}